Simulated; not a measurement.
{"formula": "Bi2VSe4", "space_group": "C2/m", "property": "effective masses", "method": {"name": "r²SCAN+rVV10 without spin–orbit coupling or phonons, as the bare bands' conductivity masses, averaged over each edge's carriers at 300 K", "program": "The DFT code and BoltzTraP2 26.3.1", "known_error": "We have no test on magnets, whose masses depend strongly on the functional."}, "notes": ["A carrier's mass is the harmonic mean over directions.", "The distance to the next band is the least at one k-point, among the states within 0.1 eV of the edge.", "A density-of-states mass is that of one band with both spins which would hold as many carriers.", "The moments are held in their order, which a real crystal may have lost at 300 K. Another order, even of nearly the same energy, can halve or double a heavy mass.", "Coordinates of k are in the reciprocal axes of the conventional cell.", "The remaining notes are on the crystal's structure and ground state.", "The ground state's two gaps alone don't show whether spin–orbit coupling has inverted the bands.", "Without spin–orbit coupling, the gap in r²SCAN+rVV10 of a compound of Pb, Bi or Po can be far wider than the real one, as it is in PbTe and Bi₂Te₃.", "With spin–orbit coupling a gap in r²SCAN+rVV10 is usually too narrow, unless the bands are inverted, so it needn't be nearer the real one than the gap without.", "r²SCAN+rVV10 can choose the wrong magnetic order, or give one to a crystal that really has none."], "caution": "Some of these results are doubtful; see the notes after them.", "structure": {"cell": {"a": 13.018, "b": 4.021, "c": 15.328, "beta": 114.78}, "sites": [["Bi", "4i", 0.152, 0, 0.371], ["Bi", "4i", 0.209, 0, 0.8574], ["V", "2a", 0, 0, 0], ["V", "2d", 0, 0.5, 0.5], ["Se", "4i", 0.1496, 0, 0.5535], ["Se", "4i", 0.1593, 0, 0.1739], ["Se", "4i", 0.3872, 0, 0.0377], ["Se", "4i", 0.4873, 0, 0.3213]], "relaxed_in": "r²SCAN+rVV10", "starting_structure": "a guess, made by putting other elements into another crystal's structure, and relaxing or resizing it with learned potentials"}, "values": {"electron_mass_mₑ": 0.37, "electron_masses_by_direction_mₑ": {"along b": 0.19, "at 2° from [101]": 0.47, "at 8° from [10−1]": 1.4}, "electron_density_of_states_mass_mₑ": 0.59, "effective_density_of_conduction_states_at_300_K_per_cm3": 1.1e+19, "conduction_bottom_at": "near k = (0.82, 0, −0.81)", "distance_to_the_next_conduction_band_of_its_spin_eV": 0.02, "distance_to_the_conduction_bottom_of_the_other_spin_eV": 0.02, "hole_mass_mₑ": 2.7, "hole_masses_by_direction_mₑ": {"along b": 1.9, "at 12° from [101]": 2.8, "along [10−1]": 4.5}, "hole_density_of_states_mass_mₑ": 1.5, "effective_density_of_valence_states_at_300_K_per_cm3": 4.8e+19, "valence_top_at": "zone-boundary point k = (1, 0, 0)", "distance_to_the_next_valence_band_of_its_spin_eV": 0.19, "distance_to_the_valence_top_of_the_other_spin_eV": 1.11}, "ground_state": {"method": "r²SCAN+rVV10", "program": "dft", "energy_above_hull_meV_per_atom": 39, "magnetic_order": "ferromagnetic", "kind_of_order_is_decided_in_this_method": false}, "notes_on_the_results": {"notes": ["Spin–orbit coupling, which is left out, takes much of r²SCAN+rVV10's gap, so the real masses may be far from these, and even several times lighter.", "The gap of these bands, 0.47 eV, is well under HSE06's, 1.30, but HSE06 can overstate the gaps of such compounds, so either may be the nearer.", "The real crystal may be a metal, without these band edges.", "The remaining notes are on the crystal's structure and ground state.", "The magnetic order is undecided, since the lowest states are too close to rank with confidence.", "The gap depends on the order: in r²SCAN+rVV10 and on the same k-points, another state, with opposed spins and no net moment, has a gap that is 0.06 eV wider."]}, "run_times": {"this_property": ["r²SCAN+rVV10 single point with band energies, 6 runs (14 atoms, 120 k-points, spin-polarised): from 23 s (bands at 53 k-points) to 81 s (bands at 320 k-points) on 16 vCPUs (AMD EPYC), summing to 5.3 min.", "BoltzTraP2, band interpolation and Boltzmann transport (14 atoms, 9 bands, 579 irreducible k-points): 29 s on 4 vCPUs (AMD EPYC).", "Together these used 86 vCPU-minutes."]}}